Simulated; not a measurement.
{"formula": "La2FeRuSi2", "space_group": "P-4m2", "property": "relaxed structure and formation energy", "method": {"name": "r²SCAN", "program": "dft", "known_error": "On magnetic metals in our tests, it missed measured formation enthalpies by 0.08 eV per atom and volumes by 2% on average. Its competing phases and elements may have used any of our builds. Put on one zero, their energies agreed within 0.13 meV per atom in nine of ten, but about one magnetic run in fifty ended in another state."}, "notes": ["A learned potential took the relaxation's first steps, and DFT finished it. No distortion of lower symmetry was looked for, except any that an order of spins or orbitals brings, so the crystal may be unstable against one.", "The hull is built from a list of measured and predicted phases of these elements, in the same method. Most of those were relaxed by a learned potential and then loosely by DFT, which in a few left the potential's cell as it was.", "In our tests the cohesive energies of 22 transition metals missed by 0.4 eV per atom on average, and a compound carries its elements' errors in proportion.", "The states at the Fermi level are averaged over about 0.1 eV.", "Our list of phases has no other structure of this formula, so none was compared.", "r²SCAN puts the magnetic metals Cr, Fe and Co too low in energy beside many of their compounds, so one that has been made can seem unstable, most of all where that element is among its competing phases. In our tests, the formation energies of CoSb, Co₂P, Zr₂Co, HfCo₂, FeGe, FeSi and Cr₃Si lay about 0.1 to 0.2 eV per atom above measured ones, but those of Pt's alloys with Cr or Fe (CrPt₃, FePt, FePt₃ and Fe₃Pt) lay about as far below.", "r²SCAN can give a metal moments that are too large, or that the real one lacks, and can choose the wrong order."], "values": {"formation_energy_eV_per_atom": -0.625, "energy_above_hull_meV_per_atom": 75, "cohesive_energy_eV_per_atom": 5.32, "band_gap_eV": 0.0, "states_at_fermi_level_per_eV_per_atom": 0.66, "unenhanced_sommerfeld_coefficient_mJ_per_K2_per_mol_of_atoms": 1.56, "density_g_per_cm3": 6.52, "volume_Å3_per_atom": 20.85, "magnetic_order": "antiferromagnetic", "kind_of_order_is_decided_in_this_method": true, "net_moment_μB_per_formula_unit": 0.0, "dimensions_of_bonding": 3, "is_polar": false, "nearest_neighbours_Å": {"Fe–Si": 2.39, "Ru–Si": 2.39, "La–Fe": 3.05}, "neighbours": {"La": "2 Fe at 3.05 Å, 2 Ru at 3.05 Å, 6 Si (4 at 3.15, 1 at 3.38 and 1 at 3.75 Å) and 4 La at 4.00 Å", "Fe": "4 Si at 2.39 Å, 4 Ru at 2.96 Å and 4 La at 3.05 Å", "Ru": "4 Si at 2.39 Å, 4 Fe at 2.96 Å and 4 La at 3.05 Å", "Si": "2 Fe at 2.39 Å, 2 Ru at 2.39 Å, 6 La (4 at 3.15, 1 at 3.38 and 1 at 3.75 Å) and 4 Si at 3.76 Å"}, "lowest_mixture_of_other_formulas": [{"formula": "La4Si3", "space_group": "I-43d", "share_of_atoms": 0.389, "formation_energy_eV_per_atom": -0.762, "structure_is_by_analogy": true}, {"formula": "LaRu2Si2", "space_group": "I4/mmm", "share_of_atoms": 0.278, "formation_energy_eV_per_atom": -0.944, "structure_is_from": "the Materials Project"}, {"formula": "LaRuSi", "space_group": "P4/nmm", "share_of_atoms": 0.167, "formation_energy_eV_per_atom": -0.846, "structure_is_from": "the Materials Project"}, {"formula": "Fe", "share_of_atoms": 0.167}], "energy_above_that_mixture_meV_per_atom": 75}, "structure": {"cell": {"a": 4.19, "c": 7.124}, "sites": [["La", "2g", 0, 0.5, 0.3116], ["Fe", "1a", 0, 0, 0], ["Ru", "1b", 0.5, 0.5, 0], ["Si", "2g", 0, 0.5, 0.8377]], "relaxed_in": "r²SCAN", "before_relaxation": {"source": "a calculated one from the Open Quantum Materials Database", "space_group": "P-4m2", "cell": {"a": 4.179, "c": 7.096}, "sites": [["La", "2g", 0, 0.5, 0.3155], ["Fe", "1a", 0, 0, 0], ["Ru", "1b", 0.5, 0.5, 0], ["Si", "2g", 0, 0.5, 0.8353]]}}, "notes_on_the_results": {"notes": ["The formation energy is relative to double hcp La, ferromagnetic bcc Fe, hcp Ru and diamond Si."]}, "run_times": {"relaxation_and_ground_state": ["The learned potential PET-OMat, first guess at the structure, which DFT may not use (6 atoms): 10 s on 4 vCPUs (AMD EPYC).", "r²SCAN single point, 17 runs: from 10 s (6 atoms, 384 k-points, light settings) to 66 s (6 atoms, 720 k-points, spin-polarised) on 4 vCPUs (AMD EPYC), summing to 9.7 min.", "r²SCAN single point, 5 runs (12 atoms, spin-polarised): from 20 s (192 k-points, light settings) to 32 s (392 k-points) on 16 vCPUs (AMD EPYC), summing to 2.0 min.", "r²SCAN relaxation, 4 runs (spin-polarised): from 19 s (12 atoms, 147 k-points, 5 steps) to 30 s (12 atoms, 147 k-points, 6 steps) on 16 vCPUs (AMD EPYC), summing to 89 s.", "r²SCAN single point with band energies (12 atoms, 392 k-points, bands at 99 k-points, spin-polarised): 45 s on 16 vCPUs (AMD EPYC).", "Together these used 1.8 vCPU-hours."]}}